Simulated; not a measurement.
{"material": "amorphous Hf₉₃Ge₇ oxide", "nominal_atomic_percent": {"Ge": 2.33, "Hf": 31.0, "O": 66.67}, "how_its_cells_were_made": "The learned potential PET-MAD-S 1.6 cooled 6 melts of about 100 atoms (starting temperature 4200 to 4500 K) at 92 to 99 K/ps, with its pressure corrected to DFT's, to 45% of their starting temperature, and then to 300 K in a few ps. VASP, in r²SCAN+rVV10 without spin, then relaxed each glass's atoms and volume at 0 K. Springs kept the hot anions from pairing. So fast a quench leaves more disorder than a real glass has, and the composition may really crystallise or unmix.", "cell": "Number 6 of 6. One cell's values scatter about the glass's.", "atoms_in_the_cell": {"Ge": 2, "Hf": 31, "O": 66}, "structure": {"method": "A learned potential's quench, last relaxed in r²SCAN+rVV10 by our DFT code.", "cubic_cell_side_angstrom": 10.87, "positions_angstrom": {"Ge": [[5.44, 7.86, 1.07], [5.71, 4.73, 5.12]], "Hf": [[4.72, 0.62, 8.02], [6.58, 10.63, 10.6], [9.77, 2.67, 3.37], [8.73, 5.99, 6.46], [3.95, 7.62, 6.54], [4.92, 10.26, 4.99], [9.86, 3.02, 7.07], [1.41, 4.85, 9.66], [4.14, 4.04, 8.15], [7.34, 8.5, 3.19], [1.37, 0.66, 6.08], [10.04, 8.54, 4.69], [0.6, 8.25, 7.91], [10.39, 2.49, 10.54], [3.98, 8.68, 9.41], [7.36, 9.09, 6.79], [10.07, 10.51, 1.35], [1.52, 4.5, 5.71], [2.14, 9.9, 3.5], [7.87, 5.13, 1.25], [7.48, 3.04, 8.9], [10.0, 6.97, 10.53], [9.56, 10.58, 8.95], [3.51, 6.79, 3.56], [7.73, 1.0, 5.38], [1.68, 8.45, 0.72], [0.69, 5.74, 2.51], [3.57, 2.01, 3.8], [6.47, 2.42, 2.55], [4.31, 4.38, 1.03], [6.45, 6.47, 9.26]], "O": [[8.11, 7.87, 5.03], [6.0, 4.49, 9.08], [4.53, 6.11, 5.27], [8.26, 3.78, 2.71], [8.81, 10.28, 6.07], [1.88, 5.99, 4.45], [2.05, 7.49, 6.88], [0.41, 10.35, 7.61], [10.5, 8.55, 0.77], [0.95, 2.52, 6.54], [8.12, 6.28, 10.34], [10.2, 1.66, 1.72], [4.53, 6.87, 8.38], [0.36, 4.04, 3.5], [5.23, 7.68, 2.87], [9.88, 5.59, 1.26], [3.88, 10.79, 3.29], [7.58, 10.0, 8.6], [3.05, 5.49, 2.11], [6.51, 9.26, 1.38], [10.12, 7.6, 6.52], [6.74, 10.14, 4.25], [4.02, 2.63, 1.98], [7.47, 7.17, 7.67], [1.18, 6.49, 0.41], [9.74, 1.88, 5.26], [6.42, 1.09, 1.12], [5.95, 8.32, 10.06], [1.96, 8.64, 9.57], [3.98, 9.49, 7.59], [6.24, 3.83, 1.03], [3.39, 0.58, 6.06], [3.41, 4.51, 10.1], [2.37, 4.8, 7.59], [3.64, 2.2, 8.33], [9.17, 9.52, 2.99], [5.52, 6.17, 0.47], [9.85, 8.59, 9.18], [7.62, 6.79, 2.24], [6.13, 0.13, 6.58], [0.18, 3.52, 8.83], [10.51, 7.05, 3.57], [7.36, 5.23, 5.3], [1.69, 1.05, 4.07], [1.26, 10.23, 1.72], [5.25, 3.85, 6.53], [8.58, 3.4, 10.6], [3.42, 8.68, 4.75], [3.77, 8.37, 0.61], [4.59, 10.55, 9.82], [10.87, 0.46, 10.37], [10.33, 4.74, 6.03], [7.81, 2.4, 6.84], [9.28, 1.76, 8.72], [5.45, 4.19, 3.5], [8.59, 10.56, 0.0], [0.76, 9.75, 4.99], [8.58, 4.57, 7.9], [5.66, 8.53, 5.93], [0.22, 6.37, 8.93], [6.28, 1.45, 9.12], [2.96, 3.46, 4.92], [2.06, 7.94, 2.66], [0.9, 3.75, 0.37], [5.52, 1.61, 4.34], [8.03, 1.46, 3.46]]}}, "density": {"method": "The volume that VASP's r²SCAN+rVV10 gave after the learned potential's quench.", "known_error": "It was 4% from the measured density (root mean square) in 45 oxide glasses and dense films.", "g_per_cm3": 8.71}, "thermal_conductivity": {"method": "Calculated by the harmonic theory of Allen and Feldman, in r²SCAN+rVV10 without spin, by our plane-wave PAW DFT code. That relaxed the cell's atoms again at its volume, to 0.003 eV/Å, and found its force constants by perturbation theory, at 500 eV and Γ. They were interpolated to 4×4×4 wavevectors, with the long-ranged forces of the Born charges. A mode's diffusivity sums its couplings to the others by the heat flux, and we gave that sum's delta function a Gaussian's standard deviation of 1.1 meV, which is four spacings of the lower half of the modes. The modes have Bose–Einstein statistics, and the structure is frozen at every temperature. Anharmonicity, the long free paths of sound waves, any electrons' heat and a film's interfaces are left out.", "known_error": "It usually reads low, and it failed its check on films. For about 55 bulk oxide glasses at room temperature, it gave a median 0.8 of the measured value, and 0.65 to 1.1 for eight in ten. About a quarter of those were measured as diffusivities, which we multiplied by our own heat capacities. For 19 oxide and nitride films the median was 0.8 too, but that range was 0.5 to 1.6, and it predicted the changes between one laboratory's films no better than assuming none. In–Zn and In–Ga–Zn oxides read 0.45 to 0.75, and no oxide of Hf or Zr could be checked. Other temperatures are nearly unchecked, and the cold values can be much lower still, as Si₃N₄'s was at 100 K.", "at_300_k_w_per_m_k": 0.781, "along_x_y_and_z_at_300_k_w_per_m_k": [0.787, 0.774, 0.781], "by_temperature_w_per_m_k": {"100 K": 0.395, "150 K": 0.536, "200 K": 0.643, "250 K": 0.723, "300 K": 0.781, "400 K": 0.854, "500 K": 0.895, "600 K": 0.92}}, "dielectric_response": {"method": "Perturbation theory in r²SCAN+rVV10 by our DFT code, on a shifted 2×2×2 mesh, with the ions' part from the harmonic modes at Γ. One soft mode can dominate that part in a cell.", "known_error": "These weren't themselves checked against measurements. In 356 oxide cells both constants were a median 2% above those of a method in VASP, whose static constant erred by about 25% against measured oxides. That one was 1.6 to 1.8 times too high for five of nine films with much La or Zr, and only 0.4 to 0.6 of the four highest measured constants, those of Nb₂O₅, SrTa₂O₆, LaLuO₃ and a bismuth borate.", "electronic_dielectric_constant": 4.13, "static_dielectric_constant": 19.2, "mean_born_charges_e": {"Ge": 3.74, "Hf": 4.96, "O": -2.44}}, "run_times": ["r²SCAN+rVV10 relaxation, perturbation theory with a field and Allen–Feldman sums in our DFT code (99 atoms): 941 s on 16 vCPUs (AMD EPYC)."]}